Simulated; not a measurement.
{"formula": "Sr3O2Cl2", "space_group": "C2/m", "property": "refractive index and optical absorption", "method": {"name": "r²SCAN+rVV10 by independent particles, moved to HSE06's gap, without excitons, local fields, phonons or spin–orbit coupling", "program": "dft", "known_error": "In our tests on 54 crystals with direct gaps over 1.2 eV, it missed the refractive index measured below the gap by 3% on average, while Abbe numbers were about a quarter too high, and absorption near the edge was often only half the measured."}, "notes": ["The remaining notes are on the crystal's structure and ground state.", "The gap in r²SCAN+rVV10 is typically 20 to 30% too narrow, by our tests."], "values": {"refractive_index_at_long_wavelengths": 1.71, "electronic_permittivity": 2.93, "refractive_index_at_589_nm": 1.74, "refractive_index_at_589_nm_by_polarisation": {"at 44° from a": 1.72, "at 15° from c": 1.74, "along b": 1.75}, "birefringence_at_long_wavelengths": 0.031, "birefringence_at_589_nm": 0.034, "abbe_number": 38, "onset_of_direct_absorption_at_1_per_μm_eV": 4.78, "onset_above_band_gap_eV": 0.47, "onset_of_direct_absorption_at_10_per_μm_eV": 5.72, "direct_absorption_at_589_nm_per_μm": 0, "efficiency_of_an_ideal_solar_cell_0.5_μm_thick_by_direct_absorption_percent": 0.0}, "structure": {"cell": {"a": 13.772, "b": 4.013, "c": 6.976, "beta": 118.65}, "sites": [["Sr", "2a", 0, 0, 0], ["Sr", "4i", 0.2211, 0, 0.6755], ["O", "4i", 0.1788, 0, 0.304], ["Cl", "4i", 0.4071, 0, 0.1833]], "relaxed_in": "r²SCAN+rVV10", "starting_structure": "a calculated one from the Alexandria database"}, "ground_state": {"method": "r²SCAN+rVV10", "program": "dft", "energy_above_hull_meV_per_atom": 88, "magnetic_order": "none"}, "notes_on_the_results": {"notes": ["Every transition is moved up by 0.97 eV, which makes the least direct gap 4.35 eV, as in HSE06. The band gap in HSE06 is 4.30 eV, and without phonons nothing is absorbed between the two.", "The transition across r²SCAN+rVV10's least direct gap, at Γ, is weak: its Kane energy 2|p|²/m is 0.47 eV, as a mean over polarisations. The first transition at that point whose mean Kane energy is 1 eV or more lies 0.42 eV higher.", "Direct absorption that is under 1 per μm, but can still matter in a thick piece, begins at the least direct gap of 4.35 eV.", "Some polarisation reaches 1 per μm at 4.40 eV, and at 5.19 eV all of them do, a spread of 0.78 eV. The first polarisation lies nearly perpendicular to the ab plane and the last along a, 88° apart.", "Up to 11 eV, the mean ε₂, smoothed by 0.1 eV, has a peak of 3.6 at 9.3 eV.", "The onsets share the error of HSE06's gap. In our tests on crystals other than halides to which it gave 4 to 6 eV, HSE06 missed 14 measured band gaps by 0.4 eV on average, nearly always too narrow, and 28 edges of absorption by as much, either way."]}, "run_times": {"this_property": ["HSE06 single point with band energies (7 atoms, 36 k-points, bands at 3 k-points): 8 s on 16 vCPUs (Intel Xeon).", "r²SCAN+rVV10 single point with independent-particle optics (7 atoms, 96 k-points, 48-point k-mesh for the optics, 75 bands, k·p interpolation between the k-points): 19 s on 4 vCPUs (AMD EPYC).", "r²SCAN+rVV10 single point with independent-particle optics (7 atoms, 96 k-points, 1 k-point for the optics, 30 empty bands): 25 s on 4 vCPUs (Intel Xeon).", "Together these used 5.1 vCPU-minutes."]}}